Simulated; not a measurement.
{"formula": "KClO2", "space_group": "Cmcm", "property": "band gap", "method": {"name": "HSE06, without phonons or spin–orbit coupling, but for the values that name the coupling", "program": "dft", "known_error": "In our tests on 150 semiconductors to which it gave 1 to 4 eV, HSE06 missed the measured gap by 0.3 eV on average, and was up to about 1 eV too narrow in ionic ones."}, "notes": ["Coordinates of k are in the reciprocal axes of the conventional cell."], "structure": {"cell": {"a": 6.148, "b": 6.329, "c": 7.337}, "sites": [["K", "4a", 0, 0, 0], ["Cl", "4c", 0, 0.4693, 0.25], ["O", "8g", 0.2071, 0.3231, 0.25]], "relaxed_in": "r²SCAN", "starting_structure": "a measured one from the Crystallography Open Database"}, "values": {"band_gap_eV": 3.97, "gap_type": "indirect", "valence_top_at": "Γ", "conduction_bottom_at": "zone-boundary point k = (0, 1, 0)", "least_direct_gap_eV": 4.73, "least_direct_gap_at": "zone-boundary point k = (0.5, 0.5, 0)", "band_gap_with_spin_orbit_eV": 3.97}, "ground_state": {"method": "r²SCAN", "program": "dft", "energy_above_hull_meV_per_atom": 362, "band_gap_eV": 2.63, "magnetic_order": "none"}, "notes_on_the_results": {"notes": ["Spin–orbit coupling doesn't change the gap in r²SCAN on this structure, and so is taken not to change HSE06's."]}, "run_times": {"this_property": ["HSE06 single point with band energies (8 atoms, 75 k-points, bands at 5 k-points): 13 s on 16 vCPUs (AMD EPYC).", "r²SCAN+SOC single point with band energies (8 atoms, 75 k-points, with a search for the band edges over many further k-points): 7 s on 16 vCPUs (AMD EPYC).", "Together these used 5.3 vCPU-minutes.", "Of these, the runs added for a study of the band edges with spin–orbit coupling (methods run: r²SCAN+SOC) used 1.9 vCPU-minutes.", "A calculation may also rest on runs that weren't added for it."]}}